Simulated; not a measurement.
{"formula": "Cu2SnS3", "space_group": "Cc", "property": "relaxed structure and ground state", "method": {"name": "r²SCAN+D3", "program": "dft", "in_general": "The crystal is relaxed with density functional theory in a plane-wave PAW code, using r²SCAN+D3, with spin. That is r²SCAN, a meta-GGA functional, with the D3(BJ) correction for dispersion forces. DFT starts from a learned potential's guess (PET-MAD or PET-OMat) where that lies near the starting structure, and from the starting structure too where the guess goes far. A few collinear magnetic orders are tried wherever a moment survives, and the relaxation keeps the starting symmetry unless such an order lowers it. All this is at 0 K, for perfectly ordered crystals, without zero-point energy, spin–orbit coupling or a Hubbard U. D3 adds an attraction between pairs of atoms, whose strength goes by their elements and their numbers of neighbours. It is used with Becke–Johnson damping and without its three-body term. D4 has one, but its pair terms differ too, since they depend on charges and have other fitted numbers. In the binding between layers, chains or molecules, that difference outweighed the triples in about half of 38 crystals that we compared. For some elements the pairs' strength can change abruptly with the number of neighbours, which put steps of up to 75 meV per atom in the energies of their measured crystals as we scaled the cells. Such steps turned up with Cr, Mn, Fe, Co, Ni, Ge, Mo, Tc, Ru, Pd, In, Sn, W, Re, Tl and Pb, though seldom with some of them."}, "notes": ["The dispersion term of r²SCAN+D3 can change abruptly with an atom's number of neighbours. As we scaled measured crystals' cells, this put steps of up to 6 meV per atom in the energies of some with Sn. We didn't check this crystal or its elements' references for such a step. One could make its cell and energy wrong."], "values": {"volume_Å3_per_atom": 19.63, "density_g_per_cm3": 4.82, "formation_energy_eV_per_atom": -0.415, "band_gap_eV": 0.0, "magnetic_order": "none"}, "structure": {"cell": {"a": 6.605, "b": 11.434, "c": 6.625, "beta": 109.64}, "sites": [["Cu", "4a", 0, 0.0815, 0], ["Cu", "4a", 0.0089, 0.2483, 0.4992], ["Sn", "4a", 0.0207, 0.4069, 0.0167], ["S", "4a", 0.3703, 0.0904, 0.1164], ["S", "4a", 0.3748, 0.2613, 0.635], ["S", "4a", 0.4064, 0.4153, 0.1353]], "relaxed_in": "r²SCAN+D3", "starting_structure": "a measured one from the Crystallography Open Database", "before_relaxation": {"space_group": "Cc", "cell": {"a": 6.656, "b": 11.525, "c": 6.658, "beta": 109.51}, "sites": [["Cu", "4a", 0, 0.0832, 0], ["Cu", "4a", 0.0045, 0.2475, 0.4996], ["Sn", "4a", 0.007, 0.4147, 0.0023], ["S", "4a", 0.3563, 0.0905, 0.0967], ["S", "4a", 0.3751, 0.2679, 0.6327], ["S", "4a", 0.4043, 0.4104, 0.1094]]}}, "measured": ["Measured at an unlisted temperature: a = 6.656 Å, b = 11.525 Å, c = 6.658 Å and β = 109.51° (Kumar et al., Journal of Materials Chemistry A, 2021; COD 7246217). The relaxed volume is 2.1% smaller. In the measured cell, the relaxed fractional coordinates put every atom within 0.13 Å of its measured place."], "notes_on_the_results": {"notes": ["Relaxed Cu₂SnS₃: space group Cc, 12 atoms in the primitive cell, 19.63 Å³ per atom, 4.82 g/cm³", "Neighbours: Cu1 has 4 S (1 at 2.27, 2 at 2.28 and 1 at 2.31 Å) [CuS₄ tetrahedron, angles 103 to 115°]. Cu2 has 4 S (3 at 2.28 and 1 at 2.31 Å) [CuS₄ tetrahedron, angles 108 to 114°]. Sn has 4 S (2 at 2.40 and 2 at 2.50 Å) [SnS₄ tetrahedron, angles 103 to 115°]. S1 has 2 Cu at 2.31 Å and 2 Sn at 2.50 Å. S2 has 3 Cu at 2.28 Å and 1 Sn at 2.40 Å. S3 has 3 Cu (1 at 2.27 and 2 at 2.28 Å) and 1 Sn at 2.40 Å. The shortest Cu–Sn distance is 3.67 Å, Cu–Cu 3.77 Å and Sn–Sn 3.94 Å.", "Formation energy: −0.415 eV per atom, from fcc Cu (space group Fm-3m), grey Sn (space group Fd-3m) and orthorhombic S₈ (space group Fddd).", "Magnetism: no moments. No lower state came from starting with parallel spins.", "Band gap (r²SCAN+D3): none, or under 0.05 eV, as the valence and conduction bands touch or nearly do. They are at most 0.03 eV apart, and the search goes no further. The density of states at the Fermi level, averaged over about 0.1 eV, is under 0.02 per eV per atom."]}, "run_times": {"this_calculation": ["r²SCAN+D3 single point, 3 runs (12 atoms): from 13 s (135 k-points, light settings) to 23 s (192 k-points) on 4 vCPUs (AMD EPYC), summing to 50 s.", "r²SCAN+D3 single point, 3 runs (12 atoms): from 9 s (135 k-points, spin-polarised, light settings) to 36 s (448 k-points) on 16 vCPUs, summing to 65 s.", "r²SCAN+D3 relaxation (12 atoms, 84 k-points, 6 steps): 10 s on 16 vCPUs (AMD EPYC).", "r²SCAN+D3 single point with band energies, 3 runs (12 atoms, 192 k-points): from 9 s (bands at 30 k-points) to 23 s (bands at 24 k-points) on 16 vCPUs, summing to 55 s.", "s-dftd3, D3 dispersion energies at several volumes (12 atoms): 1 s on 4 vCPUs (AMD EPYC).", "Together these used 38 vCPU-minutes."]}}